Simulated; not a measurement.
{"formula": "Na2Zn3(SeO3)4", "space_group": "C2/c", "property": "the band gap in the modified Becke–Johnson potential, a semilocal stand-in for a hybrid", "method": {"name": "the mBJ potential, starting from the crystal as relaxed in r²SCAN", "program": "VASP 6.6.1", "run_in": "mBJ", "in_general": "Tran and Blaha's potential (2009) is made for gaps. It is self-consistent on the ground state's structure and magnetic order, without spin–orbit coupling. In our tests against measured gaps, it erred by 0.2 eV without bias for 29 common s–p semiconductors, where r²SCAN was 0.55 too low. mBJ averaged 0.7 too low for wide-gap insulators, 0.4 for empty d shells and 1.3 for copper(I). Open d shells can be far off. VASP gives the potential and its levels, and our own scripts find the band edges.", "caveats": ["The authors of mBJ fitted its two parameters to the measured band gaps of 23 solids, and this crystal may have been among them."]}, "structure": {"cell": {"a": 12.209, "b": 6.704, "c": 14.573, "beta": 90.2}, "sites": [["Na", "8f", 0.1266, 0.1345, 0.465], ["Zn", "4e", 0, 0.2315, 0.25], ["Zn", "8f", 0.0075, 0.3122, 0.868], ["Se", "8f", 0.1403, 0.33, 0.0682], ["Se", "8f", 0.1813, 0.1014, 0.7313], ["O", "8f", 0.0301, 0.4009, 0.14], ["O", "8f", 0.0679, 0.2107, 0.9845], ["O", "8f", 0.0982, 0.0879, 0.6368], ["O", "8f", 0.1274, 0.3088, 0.7808], ["O", "8f", 0.1283, 0.0892, 0.2964], ["O", "8f", 0.1752, 0.4515, 0.524]], "relaxed_in": "r²SCAN", "starting_structure": "a measured one from the Crystallography Open Database"}, "values": {"band_gap_in_mBJ_in_eV": 4.83, "excess_of_the_least_direct_gap_over_the_band_gap_in_mBJ_in_eV": 0.14}, "notes_on_the_results": {"notes": ["Band gap in mBJ, by VASP, on the structure that r²SCAN gave: 4.83 eV, indirect, from the zone-boundary point k = (1, 0, 0) to Γ. The least direct gap is 4.97 eV, at the zone-boundary point k = (1, 0, 0). Here k is in the reciprocal axes of the conventional cell.", "The potential's strength c, which follows from the cell's mean of |∇ρ|/ρ, is 1.45. Becke and Johnson's own potential has c = 1.", "Band gap in r²SCAN itself, by our DFT code in the ground state: 4.09 eV, indirect, from the zone-boundary point k = (1, 0, 0) to a point near k = (0, 0.22, 0)."]}, "run_times": {"this_calculation": ["VASP, mBJ ground state and band-edge search (42 atoms, 16 k-points): 27 min on 16 vCPUs (AMD EPYC)."]}}